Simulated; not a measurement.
{"formula": "UW4C4", "space_group": "P4/m", "property": "relaxed structure and formation energy", "method": {"name": "r²SCAN", "program": "dft", "known_error": "On compounds of Pa to Cm in our tests, with or without rVV10, it missed over 50 measured formation enthalpies by 0.07 to 0.08 eV per atom and 147 volumes by 2.2% on average."}, "notes": ["A learned potential took the relaxation's first steps, and DFT finished it. No distortion of lower symmetry was looked for, except any that an order of spins or orbitals brings, so the crystal may be unstable against one.", "The values with spin–orbit coupling rest on a further run, with no atom moved and the spins started along c. All the others leave it out. With Pa to Cm we haven't tested the coupling's effect on the formation energy against measurement, and it can differ much between functionals and between programs.", "The hull is built from a list of measured and predicted phases of these elements, in the same method. Most of those were relaxed by a learned potential and then loosely by DFT, which in a few left the potential's cell as it was.", "In our tests the cohesive energies of 22 transition metals missed by 0.4 eV per atom on average, and a compound carries its elements' errors in proportion.", "In our tests the cohesive energies of Th to Cm missed by up to 1 eV per atom.", "The states at the Fermi level are averaged over about 0.1 eV.", "A label such as U1 counts that element's sites, in the structure's order.", "A partly filled 5f shell has several states in r²SCAN, and a calculation can end in one that is up to 0.1 eV per atom above the lowest, with another gap and another ranking of the magnetic orders. In our tests, r²SCAN's volumes for metals with moments on uranium ran from 4% too small to 7% too large. In our tests against measurement, r²SCAN bound uranium's carbides too weakly, by 0.05 to 0.3 eV per atom, and most where they have least carbon.", "The moments on uranium are the spins alone, without the orbital moment, which opposes the spin and is usually as large or larger. The real moments on uranium, and their order, may be quite different, and in many such metals they vanish.", "Uranium has no stable isotope, so this crystal is radioactive.", "DFT can miss strong correlation in the 5f bands of uranium, so the real states at the Fermi level may be quite different.", "r²SCAN can give a metal moments that are too large, or that the real one lacks, and can choose the wrong order."], "caution": "Some of these results are doubtful; see the notes after them.", "values": {"formation_energy_eV_per_atom": -0.168, "energy_above_hull_meV_per_atom": 79, "cohesive_energy_eV_per_atom": 7.7, "band_gap_eV": 0.0, "states_at_fermi_level_per_eV_per_atom": 0.47, "unenhanced_sommerfeld_coefficient_mJ_per_K2_per_mol_of_atoms": 1.1, "density_g_per_cm3": 15.35, "volume_Å3_per_atom": 12.28, "magnetic_order": "ferrimagnetic", "kind_of_order_is_decided_in_this_method": false, "net_moment_μB_per_formula_unit": 0.07, "formation_energy_with_spin_orbit_eV_per_atom": -0.165, "band_gap_with_spin_orbit_eV": 0.0, "states_at_fermi_level_with_spin_orbit_per_eV_per_atom": 0.52, "dimensions_of_bonding": 3, "is_polar": false, "nearest_neighbours_Å": {"W–C": 2.06, "U–C": 2.53}, "neighbours": {"U1": "8 C at 2.59 Å, 2 U at 3.15 Å and 12 W (8 at 3.31 and 4 at 3.50 Å) [UC₈ cube]", "U2": "8 C at 2.53 Å, 2 U at 3.15 Å and 12 W (4 at 3.36 and 8 at 3.41 Å) [UC₈ cube]", "W1": "4 C (1 at 2.13, 2 at 2.14 and 1 at 2.15 Å), 9 W at 2.91 to 3.24 Å and 3 U (2 at 3.41 and 1 at 3.50 Å)", "W2": "4 C (2 at 2.06 and 2 at 2.10 Å), 8 W at 2.91 to 3.15 Å and 3 U (2 at 3.31 and 1 at 3.36 Å)", "C1": "4 W (2 at 2.10, 1 at 2.13 and 1 at 2.15 Å) and 2 U at 2.53 Å", "C2": "4 W (2 at 2.06 and 2 at 2.14 Å) and 2 U at 2.59 Å"}, "lowest_mixture_of_other_formulas": [{"formula": "WC", "space_group": "P-6m2", "share_of_atoms": 0.444, "formation_energy_eV_per_atom": -0.177, "structure_is_from": "the Materials Project"}, {"formula": "UWC2", "space_group": "Pnma", "share_of_atoms": 0.444, "formation_energy_eV_per_atom": -0.377, "structure_is_from": "the Materials Project"}, {"formula": "W", "share_of_atoms": 0.111}], "energy_above_that_mixture_meV_per_atom": 79}, "structure": {"cell": {"a": 8.375, "c": 3.15}, "sites": [["U", "1a", 0, 0, 0], ["U", "1d", 0.5, 0.5, 0.5], ["W", "4j", 0.1572, 0.387, 0], ["W", "4k", 0.1423, 0.6821, 0.5], ["C", "4j", 0.2896, 0.6075, 0], ["C", "4k", 0.0872, 0.2287, 0.5]], "relaxed_in": "r²SCAN", "before_relaxation": {"source": "a calculated one from the Materials Project", "space_group": "P4/m", "cell": {"a": 8.41, "c": 3.137}, "sites": [["U", "1a", 0, 0, 0], ["U", "1d", 0.5, 0.5, 0.5], ["W", "4j", 0.1533, 0.3867, 0], ["W", "4k", 0.1453, 0.6813, 0.5], ["C", "4j", 0.2945, 0.6057, 0], ["C", "4k", 0.0848, 0.2261, 0.5]]}}, "notes_on_the_results": {"notes": ["Through its 8 C, each U shares faces with 2 U, edges with 12 W, and corners with 8 W. Through its 4 C, each W shares edges with 3 U and 2 W, and corners with 2 U and 8 W (W–C–W 87 to 179°).", "The formation energy is relative to α-U, bcc W and graphite.", "Another structure of this formula, one built by analogy with a form of UCr₄C₄, in space group I4/m, lies 5 meV per atom above the crystal, which counts as a tie, and has nearly the same volume.", "The relaxed crystal is itself among the listed phases, one from the Materials Project, and the Materials Project or the COD lists a sample in its space group.", "The magnetic order is undecided, since the lowest states are too close to rank with confidence.", "A distortion to a lower symmetry strains the crystal by up to 0.4% and shifts atoms by up to 0.02 Å, which is averaged out in the structure that is given."]}, "run_times": {"relaxation_and_ground_state": ["r²SCAN single point, 2 runs (18 atoms): 34 s (40 k-points, spin-polarised) and 36 s (224 k-points, light settings) on 4 vCPUs (AMD EPYC).", "r²SCAN single point, 14 runs (spin-polarised): from 24 s (18 atoms, 224 k-points, light settings) to 12 min (72 atoms, 96 k-points, light settings) on 16 vCPUs (AMD EPYC), summing to 36 min.", "r²SCAN relaxation, 5 runs (spin-polarised): from 3.6 min (18 atoms, 192 k-points, 13 steps) to 19 min (36 atoms, 108 k-points, 9 steps) on 16 vCPUs (AMD EPYC), summing to 67 min.", "r²SCAN single point with band energies (18 atoms, 390 k-points, bands at 256 k-points, spin-polarised): 2.4 min on 16 vCPUs (AMD EPYC).", "r²SCAN single point with density of states (18 atoms, 108 k-points, 864-point k-mesh for the density of states, spin-polarised): 95 s on 16 vCPUs (AMD EPYC).", "r²SCAN+SOC single point with density of states (18 atoms, 108 k-points, 864-point k-mesh for the density of states): 26 min on 16 vCPUs (AMD EPYC).", "Together these used 36 vCPU-hours."]}}